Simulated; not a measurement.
{"formula": "ZnSiO3", "space_group": "C2/c", "property": "point defect", "of": {"defect": "interstitial Si"}, "method": {"name": "DD-RSH-CAM supercell at one k-point, with the atoms held where r²SCAN left them after a search in PBEsol, and corrected for its size", "program": "VASP 6.6.1, with our DFT code for the band gap and the permittivities, and pydefect 0.10.1 for the correction", "known_error": "This sort of defect wasn't checked systematically, but donors' levels deeper than 0.1 eV were 0.4 eV from measured ones on average, and anion vacancies' 0.2 eV."}, "notes": ["Charges from +4 to 0 were calculated, in a supercell of 80 atoms whose images lie 9.8 Å apart. There, at one mean-value k-point, away from Γ, VASP relaxed 19 defect structures with PBEsol, and then, with r²SCAN, the best at each charge that the defect held. A relaxation stops, often at its first step in the second functional, once it is predicted to gain under 4 meV more in the first or 8 meV in the second, and that gain is counted. One that runs out of steps may have up to 50 meV left. The size correction (after Kumagai and Oba) uses a static permittivity of 6.1 to 9.9 by axis.", "Only its likeliest places were calculated, so a lower one may have been missed. Only the nearest neighbours are listed, so longer bonds may be left out.", "In our tests on nine oxides of Zn, Cd or main-group metals, DD-RSH-CAM's gap was always wider than the measured one, by 0.7 eV on average. So this gap may be too wide, and levels may lie nearer one edge or both than is given.", "The remaining notes are on the crystal's structure and ground state.", "The measured crystal that matches it was made under high pressure, and may be only metastable at normal pressure.", "The gap in r²SCAN is typically 20 to 30% too narrow, by our tests."], "caution": "Some of these results are doubtful; see the notes after them.", "values": {"host_band_gap_eV": 7.83, "stable_charges": [4, 2, 0], "further_charges_may_be_stable": true, "transition_levels": [{"charges": "+4/+2", "above_valence_band_eV": 4.79, "below_conduction_band_eV": 3.04}, {"charges": "+2/0", "above_valence_band_eV": 5.88, "below_conduction_band_eV": 1.95}]}, "structure": {"cell": {"a": 9.8, "b": 9.204, "c": 5.294, "beta": 111.72}, "sites": [["Zn", "4e", 0, 0.109, 0.25], ["Zn", "4e", 0, 0.766, 0.25], ["Si", "8f", 0.1976, 0.4154, 0.2334], ["O", "8f", 0.1207, 0.2606, 0.1253], ["O", "8f", 0.1231, 0.0865, 0.644], ["O", "8f", 0.1448, 0.4735, 0.4737]], "relaxed_in": "r²SCAN", "starting_structure": "a measured one from the Crystallography Open Database"}, "ground_state": {"method": "r²SCAN", "program": "our DFT code", "energy_above_hull_meV_per_atom": 28, "magnetic_order": "none"}, "notes_on_the_results": {"notes": ["VASP then ran DD-RSH-CAM on five of the defect's structures and on the perfect cell, with the atoms held. Those are the states that were stable in r²SCAN or might become so, and the hybrid hasn't tested any other charge. The valence-band top is the perfect cell's highest level, moved by r²SCAN's step from its k-point to the true top, and the gap of 7.8 eV is DD-RSH-CAM's by our DFT code. DD-RSH-CAM's share of exact exchange falls from 100% at short range to 33% at long range, which is the inverse of the crystal's electronic permittivity, and is half way between at 0.3 Å.", "As the Fermi level rises through the gap, the defect's charge goes from +4 to +2, then 0. (+4/+2) lies 4.79 eV above the valence-band top and 3.04 eV below the conduction-band bottom. It takes more than one electron at once (negative U), and there the charge +3 lies 0.81 eV higher. (+2/0) lies 5.88 eV above the valence-band top and 1.95 eV below the conduction-band bottom. It takes more than one electron at once (negative U), and there the charge +1 lies 1.51 eV higher. No negative state was found to be stable in the gap.", "Counting from the valence-band top, the study from r²SCAN's energies, in HSE06's gap of 5.5 eV, has (+4/+2) at 3.01 eV; (+2/0) unsettled at 4.24 eV. That puts (+4/+2) 2.53 eV below HSE06's conduction-band bottom.", "At a charge of +2, it has 4 O at 1.66 to 2.02 Å, and one Zn atom has moved 1.5 Å away from it. At a charge of 0, it has 2 O at 1.62 to 1.78 Å, and one O atom has moved 1.6 Å off its site. At a charge of +4, it has 4 O at 1.60 to 1.67 Å, and one Zn atom has moved 1.7 Å away from it.", "At a charge of 0, DD-RSH-CAM leaves a force of 1.0 eV/Å, net of any in the perfect cell, on an atom, so that state might gain up to some tenths of an eV by relaxing.", "At a charge of +4 at least one starting structure didn't settle, or rearranged the whole cell, and is left out. No run was made at a negative charge, since the search stops where PBEsol shows no level of the defect's own for more electrons, so such a state isn't ruled out."]}, "run_times": {"this_property": ["Our DFT code, r²SCAN DFPT permittivity and Born charges with their ground state (20 atoms, 45 k-points, further k-points of its own for the field's response): 31 s on 4 vCPUs (Intel Xeon 6975P-C).", "Our DFT code, RPA@r²SCAN dielectric matrix at one q-point with its ground state (20 atoms, 3 k-points, 925 empty bands, 150 eV screening cutoff): 18 s on 16 vCPUs (AMD EPYC).", "Our DFT code, DD-RSH-CAM single point (20 atoms, 24 k-points): 57 s on 16 vCPUs (AMD EPYC).", "Our DFT code, DD-RSH-CAM's screened stand-in single point with band energies (20 atoms, 24 k-points, bands at 1 k-point): 50 s on 16 vCPUs (AMD EPYC).", "Our DFT code, r²SCAN single point (20 atoms, 45 k-points): 14 s on 4 vCPUs (Intel Xeon Platinum 8259CL).", "Our DFT code, HSE06 single point with band energies (20 atoms, 24 k-points, bands at 1 k-point): 40 s on 16 vCPUs (AMD EPYC).", "Our DFT code, r²SCAN single point with band energies (20 atoms, 90 k-points, bands at 4 k-points): 15 s on 4 vCPUs (AMD EPYC).", "Our DFT code, r²SCAN DFPT Γ-point phonons, permittivity and Born charges with their ground state (20 atoms, 45 k-points, further k-points of its own for the field's response): 4 s on one H100 GPU.", "pydefect, finite-size charge corrections, 22 runs: 2 to 3 s each on 4 vCPUs (AMD EPYC), summing to 51 s.", "Its runs, timed or not, include those on the perfect crystal, and the semilocal search for the defect's structures."]}}